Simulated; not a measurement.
{"formula": "Hf3Mn2Pt", "space_group": "P4/mmm", "property": "relaxed structure and formation energy", "method": {"name": "r²SCAN", "program": "dft", "known_error": "On alloys and other crystals with few anions or none in our tests, it missed measured formation enthalpies by 0.05 eV per atom and volumes by 1.5% on average. Its competing phases and elements may have used any of our builds. Put on one zero, their energies agreed within 0.13 meV per atom in nine of ten, but about one magnetic run in fifty ended in another state."}, "notes": ["A learned potential took the relaxation's first steps, and DFT finished it. No distortion of lower symmetry was looked for, except any that an order of spins or orbitals brings, so the crystal may be unstable against one.", "The values with spin–orbit coupling rest on a further run, with no atom moved. All the others leave it out.", "The hull is built from a list of measured and predicted phases of these elements, in the same method. Most of those were relaxed by a learned potential and then loosely by DFT, which in a few left the potential's cell as it was.", "In our tests the cohesive energies of 22 transition metals missed by 0.4 eV per atom on average, and a compound carries its elements' errors in proportion.", "The states at the Fermi level are averaged over about 0.1 eV.", "A label such as Hf1 counts that element's sites, in the structure's order.", "The formation energy is relative to hcp Hf, antiferromagnetic δ-Mn (lower in r²SCAN than its usual form) and fcc Pt.", "Our list of phases has no other structure of this formula, so none was compared."], "values": {"formation_energy_eV_per_atom": -0.406, "energy_above_hull_meV_per_atom": 113, "cohesive_energy_eV_per_atom": 5.61, "band_gap_eV": 0.0, "states_at_fermi_level_per_eV_per_atom": 0.35, "unenhanced_sommerfeld_coefficient_mJ_per_K2_per_mol_of_atoms": 0.82, "density_g_per_cm3": 14.21, "volume_Å3_per_atom": 16.37, "magnetic_order": "none", "formation_energy_with_spin_orbit_eV_per_atom": -0.41, "band_gap_with_spin_orbit_eV": 0.0, "states_at_fermi_level_with_spin_orbit_per_eV_per_atom": 0.38, "dimensions_of_bonding": 3, "is_polar": false, "nearest_neighbours_Å": {"Hf–Mn": 2.68, "Hf–Pt": 2.85}, "neighbours": {"Hf1": "8 Mn at 2.79 Å and 6 Hf (2 at 3.04 and 4 at 3.21 Å)", "Hf2": "4 Mn at 2.68 Å, 4 Pt at 2.85 Å and 6 Hf (1 at 3.04, 4 at 3.21 and 1 at 3.45 Å)", "Mn": "8 Hf (4 at 2.68 and 4 at 2.79 Å), 1 Pt at 3.15 Å and 5 Mn (4 at 3.21 and 1 at 3.24 Å)", "Pt": "8 Hf at 2.85 Å, 2 Mn at 3.15 Å and 4 Pt at 3.21 Å"}, "lowest_mixture_of_other_formulas": [{"formula": "HfMn2", "space_group": "P6_3/mmc", "share_of_atoms": 0.5, "formation_energy_eV_per_atom": -0.192, "structure_is_from": "the Materials Project"}, {"formula": "Hf2Pt", "space_group": "Fd-3m", "share_of_atoms": 0.5, "formation_energy_eV_per_atom": -0.846, "structure_is_by_analogy": true}], "energy_above_that_mixture_meV_per_atom": 113}, "structure": {"cell": {"a": 3.209, "c": 9.536}, "sites": [["Hf", "1a", 0, 0, 0], ["Hf", "2g", 0, 0, 0.3193], ["Mn", "2h", 0.5, 0.5, 0.1697], ["Pt", "1d", 0.5, 0.5, 0.5]], "relaxed_in": "r²SCAN", "before_relaxation": {"source": "a calculated one from the Alexandria database", "space_group": "P4/mmm", "cell": {"a": 3.217, "c": 9.607}, "sites": [["Hf", "1a", 0, 0, 0], ["Hf", "2g", 0, 0, 0.3189], ["Mn", "2h", 0.5, 0.5, 0.1689], ["Pt", "1d", 0.5, 0.5, 0.5]]}}, "notes_on_the_results": {"notes": ["This is the lowest state found from 15 collinear starts. With the two compared states relaxed and with the full k-points, this state lies 71 meV per Mn below parallel spins."]}, "run_times": {"relaxation_and_ground_state": ["The learned potential PET-OMat, first guess at the structure, which DFT may not use (6 atoms): 10 s on 4 vCPUs (AMD EPYC).", "r²SCAN single point, 20 runs: from 6 s (6 atoms, 324 k-points, light settings) to 63 s (12 atoms, 192 k-points, spin-polarised, light settings) on 4 vCPUs (AMD EPYC), summing to 8.3 min.", "r²SCAN relaxation (6 atoms, 384 k-points, 5 steps): 14 s on 4 vCPUs (AMD EPYC).", "r²SCAN relaxation, 2 runs (6 atoms, spin-polarised): 10 s (324 k-points, 7 steps) and 10 s (864 k-points, 5 steps) on 16 vCPUs (AMD EPYC).", "r²SCAN single point (6 atoms, 288 k-points, spin-polarised, light settings): 38 s on 4 vCPUs (AMD EPYC).", "r²SCAN single point with band energies (6 atoms, 432 k-points, bands at 211 k-points): 17 s on 4 vCPUs (AMD EPYC).", "r²SCAN single point with density of states (6 atoms, 243 k-points, 1,944-point k-mesh for the density of states): 13 s on 4 vCPUs (AMD EPYC).", "r²SCAN+SOC single point with density of states (6 atoms, 243 k-points, 1,944-point k-mesh for the density of states): 19 s on 16 vCPUs (AMD EPYC).", "Together these used 50 vCPU-minutes."]}}